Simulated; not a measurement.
{"formula": "MgNiSnO(PO4)2", "space_group": "Pnma", "property": "electric field gradients and quadrupole couplings", "method": {"name": "r²SCAN+U (U = 2.4 eV on Ni)", "program": "our DFT code", "known_error": "In our tests on 74 crystals, none a known magnet or with a U, 83 quadrupole couplings lay typically 10% from the measured ones, but small ones can be far off, and in four salts with nearly degenerate d orbitals Fe's Mössbauer splittings were mostly 1.6 to 3 times too large."}, "notes": ["The gradients are for atoms at rest. Vzz is the tensor's principal value of largest size. A coupling is the size of eQVzz/h, for the isotope's tabulated quadrupole moment Q (Stone, IAEA, INDC(NDS)-0833, 2021). A site's number counts its element's sites in the structure's order.", "Spin–orbit coupling is left out, which can move the gradients at and beside Sn. In our tests it moved some heavy elements' by next to nothing, and Bi's in Bi₂Se₃ by over half.", "The gradient at Ni is less sure than the known error says. In our repeats of gradients over 0.3 × 10²¹ V/m² that passed our other checks, our DFT code's and VASP's sizes differed by over a quarter at 17 of 48 sites of Ni and 12 of 44 of Ir, against 4% of all others.", "The gradients are those of the magnetic state, whose order, uneven filling of the orbitals or slight distortion can give a site a gradient or an asymmetry that the structure's symmetry forbids. Where it makes a site's atoms differ, the largest is given. An NQR line leaves out the hyperfine field of that order, which would split it.", "The remaining notes are on the crystal's structure and ground state.", "In our tests on oxides of divalent Mn or Ni, the gap in r²SCAN with a U was mostly too narrow, by up to 1.8 eV.", "r²SCAN+U can choose the wrong magnetic order, or give one to a crystal that really has none."], "caution": "Some of these results are doubtful; see the notes after them.", "structure": {"cell": {"a": 14.292, "b": 6.359, "c": 7.527}, "sites": [["Mg", "4c", 0.1855, 0.25, 0.0371], ["Ni", "4a", 0, 0, 0], ["Sn", "4c", 0.1183, 0.25, 0.6412], ["P", "4c", 0.3102, 0.25, 0.6257], ["P", "4c", 0.428, 0.25, 0.145], ["O", "4c", 0.0654, 0.25, 0.8822], ["O", "4c", 0.2339, 0.25, 0.4767], ["O", "4c", 0.2503, 0.25, 0.7989], ["O", "4c", 0.4769, 0.25, 0.3247], ["O", "4c", 0.4989, 0.25, 0.9935], ["O", "8d", 0.133, 0.5454, 0.1138], ["O", "8d", 0.1392, 0.5636, 0.6248]], "relaxed_in": "r²SCAN+U (U = 2.4 eV on Ni)", "starting_structure": "a calculated one from the Materials Project"}, "values": {"sites": {"Mg": {"Vzz_1e21_V_per_m2": -0.77, "asymmetry": 0.98, "isotope": "25Mg", "quadrupole_coupling_size_MHz": 3.68, "highest_NQR_line_MHz": 0.977}, "Ni": {"Vzz_1e21_V_per_m2": -4.22, "asymmetry": 0.22, "isotope": "61Ni", "quadrupole_coupling_size_MHz": 16.5, "highest_NQR_line_MHz": 8.33}, "Sn": {"Vzz_1e21_V_per_m2": -10.8, "asymmetry": 0.95}, "P1": {"Vzz_1e21_V_per_m2": -1.9, "asymmetry": 0.82}, "P2": {"Vzz_1e21_V_per_m2": -1.27, "asymmetry": 0.21}, "O1": {"Vzz_1e21_V_per_m2": 6.57, "asymmetry": 0.68, "isotope": "17O", "quadrupole_coupling_size_MHz": 4.06, "highest_NQR_line_MHz": 1.13}, "O2": {"Vzz_1e21_V_per_m2": -9.32, "asymmetry": 0.99, "isotope": "17O", "quadrupole_coupling_size_MHz": 5.77, "highest_NQR_line_MHz": 1.53}, "O3": {"Vzz_1e21_V_per_m2": 9.21, "asymmetry": 0.65, "isotope": "17O", "quadrupole_coupling_size_MHz": 5.7, "highest_NQR_line_MHz": 1.6}, "O4": {"Vzz_1e21_V_per_m2": 8.62, "asymmetry": 0.81, "isotope": "17O", "quadrupole_coupling_size_MHz": 5.34, "highest_NQR_line_MHz": 1.46}, "O5": {"Vzz_1e21_V_per_m2": 12.7, "asymmetry": 0.03, "isotope": "17O", "quadrupole_coupling_size_MHz": 7.86, "highest_NQR_line_MHz": 2.36}, "O6": {"Vzz_1e21_V_per_m2": 9.27, "asymmetry": 0.55, "isotope": "17O", "quadrupole_coupling_size_MHz": 5.74, "highest_NQR_line_MHz": 1.63}, "O7": {"Vzz_1e21_V_per_m2": 9.42, "asymmetry": 0.75, "isotope": "17O", "quadrupole_coupling_size_MHz": 5.83, "highest_NQR_line_MHz": 1.61}}}, "ground_state": {"method": "r²SCAN+U", "program": "our DFT code", "energy_above_hull_meV_per_atom": 73, "magnetic_order": "ferromagnetic", "kind_of_order_is_decided_in_this_method": false}, "notes_on_the_results": {"notes": ["Where the asymmetry is near 1, Vzz's sign and axis say little.", "The remaining notes are on the crystal's structure and ground state.", "The magnetic order is undecided, since the lowest states are too close to rank with confidence."]}, "run_times": {"this_property": ["Our DFT code, r²SCAN+U single point with electric field gradients (56 atoms, 60 k-points, spin-polarised): 69 s on 16 vCPUs (AMD EPYC)."]}}